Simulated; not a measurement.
{"formula": "HfNiRuZn", "space_group": "Pmmm", "property": "plasma frequency and Fermi velocity", "method": {"name": "r²SCAN", "program": "The DFT code and BoltzTraP2 26.3.1", "known_error": "In our tests on 28 metals, its plasma frequencies missed the measured ones by 13% in the median and were mostly too high, most of all in the magnets Fe and FeSn, at 1.7 and 2.6 times the measured."}, "notes": ["BoltzTraP2 interpolated the bands from 3828 irreducible k-points. The sums over the Fermi surface are at 300 K, without spin–orbit coupling. The plasma frequency is Drude's, unscreened. All electrons are taken to have one mean free path λ, which isn't calculated. Correlations that make electrons heavier are left out."], "structure": {"cell": {"a": 3.372, "b": 4.081, "c": 4.148}, "sites": [["Hf", "1a", 0, 0, 0], ["Ni", "1d", 0.5, 0, 0.5], ["Ru", "1f", 0.5, 0.5, 0], ["Zn", "1g", 0, 0.5, 0.5]], "relaxed_in": "r²SCAN", "starting_structure": "a calculated one from the Alexandria database"}, "values": {"plasma_frequency_eV": 3.0, "rms_fermi_velocity_1e5_m_per_s": 5.25, "resistivity_times_mean_free_path_1e-16_ohm_m2": 30.4, "lowest_plasma_frequency_eV": 2.71, "highest_plasma_frequency_eV": 3.38, "resistivity_times_mean_free_path_along_best_axis_1e-16_ohm_m2": 22.7, "resistivity_times_mean_free_path_along_worst_axis_1e-16_ohm_m2": 37.6}, "ground_state": {"method": "r²SCAN", "program": "dft", "energy_above_hull_meV_per_atom": 94, "magnetic_order": "none"}, "notes_on_the_results": {"notes": ["The plasma frequency is 3.38 eV along a, 2.87 along b and 2.71 along c, with a root mean square of 3.00. On their own k-mesh, these sums have 0.18 states per eV and atom at the Fermi level.", "The resistivity times λ is 22.7 × 10⁻¹⁶ Ω m² along a, 35.5 along b and 37.6 along c, with a harmonic mean of 30.4."]}, "run_times": {"this_property": ["r²SCAN single point with band energies, 5 runs (4 atoms, 784 k-points): from 12 s (bands at 225 k-points) to 33 s (bands at 540 k-points) on 4 vCPUs (Intel Xeon), summing to 1.7 min.", "r²SCAN single point with band energies, 3 runs (4 atoms, 784 k-points): from 6 s to 13 s (both of those: bands at 1,914 k-points) on 16 vCPUs, summing to 29 s.", "BoltzTraP2, band interpolation and Boltzmann transport, 3 runs (4 atoms, 5 bands): from 9 s (225 irreducible k-points) to 16 s (1,432 irreducible k-points) on 4 vCPUs (AMD EPYC), summing to 34 s.", "BoltzTraP2, band interpolation and Boltzmann transport (4 atoms, 5 bands, 3,828 irreducible k-points): 50 s on 32 vCPUs (Intel Xeon).", "Together these used 43 vCPU-minutes."]}}